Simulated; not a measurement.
{"formula": "Cs6Mn3Cl14", "space_group": "P3", "property": "electric field gradients and quadrupole couplings", "method": {"name": "r²SCAN+U+rVV10 (U = 1.7 eV on Mn)", "program": "dft", "known_error": "In our tests on 74 crystals, none a known magnet or with a U, 83 quadrupole couplings lay typically 10% from the measured ones, but small ones can be far off, and in four salts with nearly degenerate d orbitals Fe's Mössbauer splittings were mostly 1.6 to 3 times too large."}, "notes": ["The gradients are for atoms at rest. Vzz is the tensor's principal value of largest size. A coupling is the size of eQVzz/h, for the isotope's tabulated quadrupole moment Q (Stone, IAEA, INDC(NDS)-0833, 2021). A site's number counts its element's sites in the structure's order.", "The gradients are those of the magnetic state, whose order, uneven filling of the orbitals or slight distortion can give a site a gradient or an asymmetry that the structure's symmetry forbids. Where it makes a site's atoms differ, the largest is given. An NQR line leaves out the hyperfine field of that order, which would split it.", "The remaining notes are on the crystal's structure and ground state.", "In our tests on five chlorides and bromides, the gap in r²SCAN with a U was up to 1.5 eV too narrow.", "r²SCAN+U+rVV10 can choose the wrong magnetic order, or give one to a crystal that really has none."], "caution": "The crystal's structure or ground state is in some doubt; see the notes after the results.", "structure": {"cell": {"a": 12.214, "c": 6.226}, "sites": [["Cs", "3d", 0.0421, 0.4642, 0], ["Cs", "3d", 0.2904, 0.2086, 0.474], ["Mn", "1a", 0, 0, 0.0313], ["Mn", "1b", "1/3", "2/3", 0.5552], ["Mn", "1c", "2/3", "1/3", 0.7348], ["Cl", "1a", 0, 0, 0.6533], ["Cl", "1b", "1/3", "2/3", 0.1764], ["Cl", "3d", 0.0586, 0.2065, 0.1479], ["Cl", "3d", 0.1896, 0.7316, 0.6678], ["Cl", "3d", 0.4908, 0.2728, 0.9465], ["Cl", "3d", 0.5497, 0.1577, 0.5233]], "relaxed_in": "r²SCAN+U+rVV10 (U = 1.7 eV on Mn)", "starting_structure": "a calculated one from the Alexandria database"}, "values": {"sites": {"Cs1": {"Vzz_1e21_V_per_m2": 7.62, "asymmetry": 0.67, "isotope": "133Cs", "quadrupole_coupling_size_MHz": 0.632, "highest_NQR_line_MHz": 0.129}, "Cs2": {"Vzz_1e21_V_per_m2": 7.78, "asymmetry": 0.76, "isotope": "133Cs", "quadrupole_coupling_size_MHz": 0.645, "highest_NQR_line_MHz": 0.13}, "Mn1": {"Vzz_1e21_V_per_m2": 0.156, "asymmetry": 0.0, "isotope": "55Mn", "quadrupole_coupling_size_MHz": 1.25, "highest_NQR_line_MHz": 0.375}, "Mn2": {"Vzz_1e21_V_per_m2": 0.56, "asymmetry": 0.0, "isotope": "55Mn", "quadrupole_coupling_size_MHz": 4.44, "highest_NQR_line_MHz": 1.33}, "Mn3": {"Vzz_1e21_V_per_m2": 0.051, "asymmetry": 0.0, "isotope": "55Mn", "quadrupole_coupling_size_MHz": 0.408, "highest_NQR_line_MHz": 0.122}, "Cl1": {"Vzz_1e21_V_per_m2": 6.09, "asymmetry": 0.0, "Vzz_axis": "along c (towards a neighbouring Mn)", "isotope": "35Cl", "quadrupole_coupling_size_MHz": 12.0, "highest_NQR_line_MHz": 6.01}, "Cl2": {"Vzz_1e21_V_per_m2": 6.08, "asymmetry": 0.0, "Vzz_axis": "along c (towards a neighbouring Mn)", "isotope": "35Cl", "quadrupole_coupling_size_MHz": 12.0, "highest_NQR_line_MHz": 6.01}, "Cl3": {"Vzz_1e21_V_per_m2": 6.42, "asymmetry": 0.31, "Vzz_axis": "towards a neighbouring Mn", "isotope": "35Cl", "quadrupole_coupling_size_MHz": 12.7, "highest_NQR_line_MHz": 6.44}, "Cl4": {"Vzz_1e21_V_per_m2": 6.28, "asymmetry": 0.23, "Vzz_axis": "towards a neighbouring Mn", "isotope": "35Cl", "quadrupole_coupling_size_MHz": 12.4, "highest_NQR_line_MHz": 6.26}, "Cl5": {"Vzz_1e21_V_per_m2": 20.8, "asymmetry": 0.05, "Vzz_axis": "towards a neighbouring Mn", "isotope": "35Cl", "quadrupole_coupling_size_MHz": 41.2, "highest_NQR_line_MHz": 20.6}, "Cl6": {"Vzz_1e21_V_per_m2": 20.8, "asymmetry": 0.06, "Vzz_axis": "towards a neighbouring Mn", "isotope": "35Cl", "quadrupole_coupling_size_MHz": 41.1, "highest_NQR_line_MHz": 20.6}}}, "ground_state": {"method": "r²SCAN+U+rVV10", "program": "dft", "energy_above_hull_meV_per_atom": 73, "magnetic_order": "ferromagnetic", "kind_of_order_is_decided_in_this_method": false}, "notes_on_the_results": {"notes": ["By Löwdin's projections, Cl3's p orbital along the axis of Vzz holds 1.80 electrons, and the two across it 1.88 each on average; Cl5's p orbital along the axis of Vzz holds 1.59 electrons, and the two across it 1.90 each on average; Cl6's p orbital along the axis of Vzz holds 1.59 electrons, and the two across it 1.90 each on average. These counts move charge from anions to cations, so they compare only between sites with like neighbours, and to about 0.03 electron. In our tests such counts followed large changes of a gradient, but not always those of about 10%.", "The remaining notes are on the crystal's structure and ground state.", "The crystal's relaxation moved far from the starting structure.", "The magnetic order is undecided, since the lowest states are too close to rank with confidence.", "The electrons with a U may settle in several states, and this is the lowest that a search found in this cell."]}, "run_times": {"this_property": ["r²SCAN+U+rVV10 single point with electric field gradients (23 atoms, 54 k-points, spin-polarised): 1.9 min on 16 vCPUs (Intel Xeon).", "r²SCAN+U+rVV10 single point (23 atoms, 54 k-points, spin-polarised): 2.7 min on 16 vCPUs (Intel Xeon).", "Together these used 74 vCPU-minutes."]}}